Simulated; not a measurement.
{"formula": "Ba2BiFeO5", "space_group": "Cmc2_1", "property": "electronic permittivity and Born charges", "method": {"name": "HSE06 perturbation theory, with the ions held, on the structure from r²SCAN+U (U = 2.5 eV on Fe), in its magnetic order and averaged over that order's domains", "program": "dft", "known_error": "In our tests of HSE06 on 15 magnetic insulators, beside four in which it gave no value or didn't finish, the electronic permittivity was typically 6% from the measured one, and no crystal's mean error was much over 10%, except in two compounds of Eu, whose values were 20 and 51% too high."}, "notes": ["The indices and the reflectance, at normal incidence, hold well below the gap and above the vibrations, and the polarisability is by Clausius and Mossotti's relation. A single permittivity is a mean over directions, and the single index and the reflectance follow from the mean electronic permittivity. The principal indices are listed lowest first, and the birefringence is their spread.", "Tensors have x along a and y in the plane of a and b, and a Born tensor is that of the atom at its site's listed position, with a row for each direction of the field. An element's sites are numbered in the structure's order.", "The values leave out spin–orbit coupling.", "The remaining notes are on the crystal's structure and ground state.", "In our tests on oxides, the gap in r²SCAN with a U missed measured ones by 0.5 eV on average, and was about as often too wide as too narrow.", "r²SCAN+U can choose the wrong magnetic order, or give one to a crystal that really has none."], "caution": "Some of these results are doubtful; see the notes after them.", "values": {"electronic_permittivity": 4.29, "refractive_index": 2.07, "principal_refractive_indices": [2.017, 2.032, 2.162], "birefringence": 0.146, "reflectance_below_the_gap": 0.122, "electronic_polarisability_Å3_per_formula_unit": 19.6, "electronic_permittivity_tensor": [[4.67, 0, 0], [0, 4.13, 0], [0, 0, 4.07]], "born_charges_e": [{"site": "Ba1", "mean": 2.78, "tensor": [[2.36, 0, 0], [0, 3.0, 0.22], [0, 0.64, 2.98]]}, {"site": "Ba2", "mean": 2.81, "tensor": [[2.54, 0, 0], [0, 2.89, -0.31], [0, 0.23, 3.0]]}, {"site": "Bi", "mean": 3.85, "tensor": [[5.47, 0, 0], [0, 3.05, -0.63], [0, -0.5, 3.02]]}, {"site": "Fe", "mean": 2.84, "tensor": [[3.46, 0, 0], [0, 2.92, 0.33], [0, 0.92, 2.13]]}, {"site": "O1", "mean": -2.38, "tensor": [[-3.32, 0, 0], [0, -2.2, -0.23], [0, -0.1, -1.6]]}, {"site": "O2", "mean": -2.73, "tensor": [[-3.76, 0, 0], [0, -1.82, -0.04], [0, -0.23, -2.61]]}, {"site": "O3", "mean": -2.56, "tensor": [[-2.83, 0, 0], [0, -2.76, -0.36], [0, -0.64, -2.08]]}, {"site": "O4", "mean": -2.31, "tensor": [[-2.0, 0, 0], [0, -2.84, -0.47], [0, -0.25, -2.09]]}, {"site": "O5", "mean": -2.3, "tensor": [[-1.91, 0, 0], [0, -2.23, 0.07], [0, 0.07, -2.75]]}]}, "structure": {"cell": {"a": 3.574, "b": 14.567, "c": 12.075}, "sites": [["Ba", "4a", 0, 0.0902, 0], ["Ba", "4a", 0, 0.154, 0.3221], ["Bi", "4a", 0, 0.1973, 0.6031], ["Fe", "4a", 0, 0.4603, 0.2429], ["O", "4a", 0, 0.0099, 0.6876], ["O", "4a", 0, 0.2691, 0.9793], ["O", "4a", 0, 0.3303, 0.2367], ["O", "4a", 0, 0.3342, 0.6517], ["O", "4a", 0, 0.4907, 0.884]], "relaxed_in": "r²SCAN+U (U = 2.5 eV on Fe)", "starting_structure": "a calculated one from the Alexandria database"}, "ground_state": {"method": "r²SCAN+U", "program": "dft", "energy_above_hull_meV_per_atom": 80, "magnetic_order": "antiferromagnetic"}, "notes_on_the_results": {"notes": ["The structure's stability wasn't tested in HSE06. In r²SCAN+U a vibration at Γ is imaginary, at 64i cm⁻¹."]}, "run_times": {"this_property": ["HSE06 single point (36 atoms, 8 k-points, spin-polarised): 3.1 min on 16 vCPUs (Intel Xeon).", "HSE06 DFPT permittivity and Born charges with their ground state (36 atoms, 8 k-points, further k-points of its own for the field's response, spin-polarised): 19 min on 32 vCPUs (Intel Xeon).", "Together these used 11 vCPU-hours."]}}